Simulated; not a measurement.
{"formula": "W2SeS3", "space_group": "P-6m2", "property": "electronic permittivity and Born charges", "method": {"name": "HSE06 perturbation theory, with the ions held, on the structure from r²SCAN+rVV10", "program": "dft", "known_error": "In our tests of HSE06 on 19 crystals without moments, the electronic permittivity was typically 2% from the measured one, and at worst 35% too low."}, "notes": ["Those differ slightly, which adds to the error of any difference between the runs, and can by itself fail a check.", "The indices and the reflectance, at normal incidence, hold well below the gap and above the vibrations, and the polarisability is by Clausius and Mossotti's relation. A single permittivity is a mean over directions, and the single index and the reflectance follow from the mean electronic permittivity. The principal indices are listed lowest first, and the birefringence is their spread.", "Tensors have x along a and y in the plane of a and b, and a Born tensor is that of the atom at its site's listed position, with a row for each direction of the field. An element's sites are numbered in the structure's order.", "The structure's stability wasn't tested in HSE06.", "The values leave out spin–orbit coupling.", "The remaining notes are on the crystal's structure and ground state.", "With spin–orbit coupling a gap in r²SCAN+rVV10 is usually too narrow, so it needn't be nearer the real one than the gap without."], "caution": "Some of these results are doubtful; see the notes after them.", "values": {"electronic_permittivity": 10.6, "refractive_index": 3.25, "principal_refractive_indices": [2.326, 3.63, 3.63], "birefringence": 1.305, "reflectance_below_the_gap": 0.281, "electronic_polarisability_Å3_per_formula_unit": 20.4, "electronic_permittivity_tensor": [[13.2, 0, 0], [0, 13.2, 0], [0, 0, 5.41]], "born_charges_e": [{"site": "W1", "mean": -0.44, "tensor": [[-0.49, 0, 0], [0, -0.49, 0], [0, 0, -0.33]]}, {"site": "W2", "mean": -1.01, "tensor": [[-1.29, 0, 0], [0, -1.29, 0], [0, 0, -0.46]]}, {"site": "W3", "mean": -0.44, "tensor": [[-0.49, 0, 0], [0, -0.49, 0], [0, 0, -0.35]]}, {"site": "Se", "mean": 0.5, "tensor": [[0.65, 0, 0], [0, 0.65, 0], [0, 0, 0.21]]}, {"site": "S1", "mean": 0.22, "tensor": [[0.25, 0, 0], [0, 0.25, 0], [0, 0, 0.16]]}, {"site": "S2", "mean": 0.23, "tensor": [[0.25, 0, 0], [0, 0.25, 0], [0, 0, 0.2]]}, {"site": "S3", "mean": 0.22, "tensor": [[0.25, 0, 0], [0, 0.25, 0], [0, 0, 0.17]]}]}, "structure": {"cell": {"a": 3.2, "c": 25.322}, "sites": [["W", "1a", 0, 0, 0], ["W", "1b", 0, 0, 0.5], ["W", "2h", "1/3", "2/3", 0.2457], ["Se", "2h", "1/3", "2/3", 0.4328], ["S", "2g", 0, 0, 0.1844], ["S", "2g", 0, 0, 0.307], ["S", "2h", "1/3", "2/3", 0.0613]], "relaxed_in": "r²SCAN+rVV10", "starting_structure": "a calculated one from the Alexandria database"}, "ground_state": {"method": "r²SCAN+rVV10", "program": "dft", "energy_above_hull_meV_per_atom": 10, "magnetic_order": "none"}, "notes_on_the_results": {"notes": ["The field's k-mesh was a little too coarse. So HSE06's response is corrected by two thirds of the change that r²SCAN shows from that mesh to a converged one, since HSE06's electronic permittivity changed by about that share in our tests. Uncorrected, the mean electronic permittivity is 10.50.", "Where the gap without exact exchange is narrow or closed, as it is here, HSE06's electronic permittivity can be far off.", "The remaining notes are on the crystal's structure and ground state.", "The crystal's relaxation began in space group P3m1 with 12 atoms in the primitive cell, and ended within 0.03 Å of the higher symmetry of space group P-6m2.", "At its size, the gap in r²SCAN+rVV10 is typically 20 to 40% too narrow, by our tests, and can be under half the real one."]}, "run_times": {"this_property": ["HSE06 single point (12 atoms, 49 k-points): 28 s on 16 vCPUs (AMD EPYC).", "HSE06 DFPT permittivity and Born charges with their ground state (12 atoms, 49 k-points): 4.7 min on 32 vCPUs (AMD EPYC).", "r²SCAN DFPT permittivity and Born charges with their ground state (12 atoms, 49 k-points): 92 s on 4 vCPUs (AMD EPYC).", "r²SCAN DFPT permittivity and Born charges with their ground state (12 atoms, 200 k-points, further k-points of its own for the field's response): 34 s on 16 vCPUs (AMD EPYC).", "Together these used 2.9 vCPU-hours."]}}